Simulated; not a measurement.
{"material": "amorphous Si₇₈B₁₃Al₉ oxynitride with 71% N", "nominal_atomic_percent": {"Al": 3.76, "B": 5.43, "N": 41.35, "O": 16.89, "Si": 32.57}, "how_its_cells_were_made": "The learned potential PET-MAD-S 1.6 cooled 6 melts of about 99 atoms (starting temperature 3800 to 4200 K) at 100 to 120 K/ps, with its pressure corrected to DFT's, to 45% of their starting temperature, and then to 300 K in a few ps. VASP, in r²SCAN+rVV10 without spin, then relaxed each glass's atoms and volume at 0 K. Springs kept the hot anions from pairing. So fast a quench leaves more disorder than a real glass has, and the composition may really crystallise or unmix.", "caution": "Some of these results are doubtful; see the notes after them.", "cell": "Number 6 of 6. One cell's values scatter about the glass's.", "atoms_in_the_cell": {"Al": 4, "B": 5, "N": 41, "O": 16, "Si": 32}, "structure": {"method": "A learned potential's quench, last relaxed in r²SCAN+rVV10 by our DFT code.", "cubic_cell_side_angstrom": 10.281, "positions_angstrom": {"Al": [[6.53, 2.04, 9.58], [3.04, 8.66, 8.1], [0.1, 7.57, 6.8], [2.39, 0.9, 5.71]], "B": [[10.0, 0.43, 5.45], [1.46, 5.24, 7.22], [9.38, 8.52, 4.37], [0.35, 1.87, 9.47], [5.4, 5.78, 9.12]], "N": [[8.74, 7.88, 5.52], [9.79, 3.23, 7.22], [3.23, 2.37, 4.87], [6.37, 6.8, 5.43], [4.64, 8.35, 9.06], [4.1, 0.82, 2.87], [9.46, 8.72, 7.87], [8.59, 0.58, 6.16], [0.16, 5.8, 6.97], [0.64, 1.48, 5.55], [9.61, 9.32, 0.39], [0.19, 4.3, 4.45], [5.71, 1.26, 5.64], [8.43, 2.96, 4.95], [7.0, 1.17, 3.49], [1.65, 9.4, 2.29], [9.64, 0.82, 2.41], [8.95, 3.19, 2.3], [5.21, 5.95, 0.17], [9.42, 8.22, 2.98], [4.34, 8.57, 1.59], [7.52, 1.23, 0.65], [6.55, 9.03, 7.01], [3.92, 2.95, 7.47], [1.69, 1.99, 8.85], [4.72, 4.69, 5.24], [5.5, 9.1, 4.16], [1.84, 7.82, 7.1], [3.23, 3.98, 0.04], [8.27, 5.73, 3.74], [4.56, 3.73, 2.5], [1.61, 7.19, 4.47], [1.93, 4.82, 8.49], [0.06, 9.51, 4.76], [1.7, 9.36, 9.22], [3.29, 0.27, 7.36], [9.54, 1.02, 8.92], [2.23, 4.83, 6.07], [4.24, 7.53, 6.18], [5.5, 0.83, 8.63], [1.78, 2.36, 2.45]], "O": [[2.64, 9.42, 4.92], [4.81, 6.49, 3.16], [8.67, 6.27, 1.1], [7.99, 5.3, 6.6], [2.65, 5.06, 3.46], [0.74, 5.14, 0.7], [6.89, 7.71, 2.28], [2.78, 6.78, 0.14], [5.85, 3.44, 10.27], [7.33, 9.38, 9.43], [8.93, 5.0, 9.15], [3.3, 0.54, 0.29], [0.12, 2.47, 0.34], [5.4, 5.6, 7.84], [0.22, 7.1, 9.58], [7.42, 2.48, 8.09]], "Si": [[3.51, 3.65, 5.93], [9.23, 4.82, 7.55], [2.66, 7.83, 5.71], [2.77, 3.34, 8.75], [10.12, 3.0, 5.55], [4.71, 4.15, 0.82], [5.92, 9.46, 8.61], [5.12, 6.01, 6.21], [5.39, 7.98, 2.82], [10.18, 9.56, 1.96], [9.74, 5.85, 10.27], [8.25, 9.15, 6.81], [3.26, 2.38, 3.1], [5.7, 8.34, 5.67], [2.49, 0.53, 9.1], [8.83, 1.88, 7.66], [7.93, 6.32, 5.33], [8.1, 1.61, 2.2], [7.38, 1.63, 5.12], [4.28, 5.03, 3.57], [1.44, 8.84, 3.88], [4.25, 7.5, 0.21], [0.23, 2.31, 1.97], [8.91, 4.11, 3.7], [1.52, 5.38, 4.57], [8.3, 6.95, 2.49], [8.46, 0.13, 10.06], [0.16, 8.71, 9.3], [2.13, 5.3, 10.13], [4.73, 1.35, 7.22], [5.44, 0.55, 3.95], [3.3, 10.02, 1.73]]}}, "density": {"method": "The volume that VASP's r²SCAN+rVV10 gave after the learned potential's quench.", "known_error": "It was 4% from the measured density (root mean square) in 45 oxide glasses and dense films.", "g_per_cm3": 2.89}, "thermal_conductivity": {"method": "Calculated by the harmonic theory of Allen and Feldman, in r²SCAN+rVV10 without spin, by our plane-wave PAW DFT code. That relaxed the cell's atoms again at its volume, to 0.003 eV/Å, and found its force constants by perturbation theory, at 500 eV and Γ. They were interpolated to 4×4×4 wavevectors, with the long-ranged forces of the Born charges. A mode's diffusivity sums its couplings to the others by the heat flux, and we gave that sum's delta function a Gaussian's standard deviation of 1.8 meV, which is four spacings of the lower half of the modes. The modes have Bose–Einstein statistics, and the structure is frozen at every temperature. Anharmonicity, the long free paths of sound waves, any electrons' heat and a film's interfaces are left out.", "known_error": "It usually reads low, and it failed its check on films. For about 55 bulk oxide glasses at room temperature, it gave a median 0.8 of the measured value, and 0.65 to 1.1 for eight in ten. About a quarter of those were measured as diffusivities, which we multiplied by our own heat capacities. For 19 oxide and nitride films the median was 0.8 too, but that range was 0.5 to 1.6, and it predicted the changes between one laboratory's films no better than assuming none. In–Zn and In–Ga–Zn oxides read 0.45 to 0.75, and no oxide of Hf or Zr could be checked. Other temperatures are nearly unchecked, and the cold values can be much lower still, as Si₃N₄'s was at 100 K.", "cautions": ["Some of these results are doubtful; see the notes after them."], "at_300_k_w_per_m_k": 1.26, "along_x_y_and_z_at_300_k_w_per_m_k": [1.27, 1.2, 1.31], "by_temperature_w_per_m_k": {"100 K": 0.471, "150 K": 0.754, "200 K": 0.971, "250 K": 1.13, "300 K": 1.26, "400 K": 1.42, "500 K": 1.52, "600 K": 1.59}, "notes_on_the_results": {"cautions": ["In this cell, halving or doubling the Gaussian changes the value at 100 K by 16%."]}}, "dielectric_response": {"method": "Perturbation theory in r²SCAN+rVV10 by our DFT code, on a shifted 2×2×2 mesh, with the ions' part from the harmonic modes at Γ. One soft mode can dominate that part in a cell.", "known_error": "These weren't themselves checked against measurements. In 356 oxide cells both constants were a median 2% above those of a method in VASP, whose static constant erred by about 25% against measured oxides. That one was 1.6 to 1.8 times too high for five of nine films with much La or Zr, and only 0.4 to 0.6 of the four highest measured constants, those of Nb₂O₅, SrTa₂O₆, LaLuO₃ and a bismuth borate.", "electronic_dielectric_constant": 3.62, "static_dielectric_constant": 7.58, "mean_born_charges_e": {"Al": 2.75, "B": 2.05, "N": -2.32, "O": -1.95, "Si": 3.29}}, "notes_on_the_results": {"caution": ["In this cell, as last relaxed in r²SCAN+rVV10 by our DFT code, boron has only two neighbours within 2 Å at 1 of 5 sites. The learned potential's fast quench often leaves such atoms, which a real glass needn't have. In r²SCAN+rVV10, cells with them typically have a harmonic mode at 1,800 to 2,100 cm⁻¹, which cells without them lack."]}, "run_times": ["r²SCAN+rVV10 relaxation, perturbation theory with a field and Allen–Feldman sums in our DFT code (98 atoms): 231 s on 16 vCPUs (AMD EPYC)."]}